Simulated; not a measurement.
{"material": "amorphous SiO₂/largely crystalline HfO₂ with an oxide layer of 75% Gd and 25% Ca", "family": "dipole layers between amorphous silica and largely crystalline hafnia", "design": {"dopant": "Gd", "codopant": "Ca", "share": 25}, "added_cations_1e14_per_cm2": {"Ca": 1.81, "Gd": 5.44}, "method": "Learned potentials made this structure. NEP89 quenched the two films, and PET-MAD relaxed them, and then, with every mass set to 25 u, melted the middle of the stack at 5000 K, held it at 3200 K for 4.5 ps, cooled it to 1400 K in 9 ps and then to 100 K, and relaxed it. r²SCAN in VASP at 420 eV (PAW, Γ point, dipole correction) then relaxed it for up to 12 steps, towards 0.12 eV/Å. Atoms tagged 0 stayed where the potentials put them, and those tagged 2 moved as one body. A threshold shift is the vacuum step of a blank, which is the same stack with a layer of HfO₂, less this stack's. The learned potential is poor for open 4f shells, so it melted Y in place of Gd, and only the DFT relaxation tells the two apart. There Gd is trivalent, with its 4f electrons held in the core, so their levels are left out of the gap. Our DFT code has no PAW file of Eu, Gd or Yb with 4f in the core, so VASP calculated these cells. The undoped ones are our DFT code's.", "check_against_measurements": "This method missed its check: for six elements, differences between mean shifts were 0.32 V off, where 0.25 was allowed and predicting no change gives 0.44. That supports a large change's direction, and not its size. The other quantities are unchecked. No measured shift was compared for Ca. Measured with Gd alone, in other stacks: about −0.35 V from a cap of unknown dose, though +0.11 V without the gate's silicon overlayer (Caraveo-Frescas et al., Applied Physics Letters, 2012).", "limits": "There is no silicon channel, gate metal or fixed charge, and the layer was put at the interface by hand. The potentials have no explicit long-range electrostatics. PET-MAD's energies favour large dipoles more than r²SCAN's do, so it probably exaggerates differences between layers. The slab's free faces can set its gap. The melt's height is fixed by an assumed volume for each oxide, which the added thickness mostly repeats.", "note": "This is one small glass. Its step scatters from glass to glass by 0.6 to 1.2 V, depending on the layer, so only the mean of many is a prediction. A state's shares are of its weight inside VASP's PAW spheres, and another division would give other shares.", "zero_of_the_shifts": "The blank only adds HfO₂ to HfO₂, which should shift nothing, yet its vacuum step lies 0.26 ± 0.05 V from that of the stack with no layer, for an unknown cause. So the zero of these shifts is unsure by about that much, and those from the blank were mostly more negative than the measured ones.", "threshold_shift_of_all_cells_V": {"mean": -0.67, "standard_error": 0.079, "cells": 127, "mean_from_the_stack_with_no_layer": -0.409}, "r2SCAN": {"vacuum_step_hafnia_less_silica_eV": 0.313, "slab_gap_eV": 3.622, "highest_filled_state_shares": {"O": 0.95, "Si": 0.0, "Hf": 0.05, "Gd": 0.0, "Ca": 0.0}, "lowest_empty_state_shares": {"O": 0.51, "Si": 0.26, "Hf": 0.03, "Gd": 0.19, "Ca": 0.01}, "threshold_shift_V": -1.281, "largest_force_left_eV_per_angstrom": 1.302, "dopants": {"Ca": {"effective_coordination_number": 5.72, "oxygen_bond_angstrom": 2.418, "share_of_its_oxygens_on_Si": 0.75, "share_of_its_oxygens_on_Hf": 0.33}, "Gd": {"effective_coordination_number": 5.84, "oxygen_bond_angstrom": 2.281, "share_of_its_oxygens_on_Si": 0.32, "share_of_its_oxygens_on_Hf": 0.68}}, "Si_O_Si_bridges": 42, "oxygens_on_one_Si": 12, "O_O_bonds": 0}, "structure_from_the_learned_potentials": {"cell_angstrom": [10.5, 10.5, 29.0], "elements": "O O O Si O O Si O O Si Si Si O O Si Si O Si O Si O Si Si Si O O Si O Si O O O Si Si O O Si O O Si O O Si O O O O O O O O O O Si O Si Si O O Si O O O O O O O O Si O O O O Hf Hf O O O O O O O O Hf Hf O O Hf O O O Hf O O O O Hf Hf O O O O Hf O Hf O O O Hf O Hf Hf O O O O O Hf Hf Hf O O O Hf Hf O O Hf O Hf O O O Hf O Hf O O O O Hf O Hf O Gd O O O Gd O Gd Gd O O O Gd O O O Ca O Ca Gd", "tags": "0110111100111100010000100000110111010111101111010000110011100111100010102121122122212112121111111122221112222122121112211221221112222211211222111111111111111111111", "positions_angstrom": [[9.99, 1.163, 5.445], [4.339, 0.137, 9.39], [1.493, 2.71, 15.58], [6.334, 0.602, 7.235], [10.264, 8.474, 9.414], [5.441, 2.332, 11.805], [6.723, 3.374, 11.644], [1.332, 9.827, 11.205], [8.33, 4.993, 7.938], [7.31, 4.896, 9.202], [0.484, 1.459, 9.167], [3.74, 7.398, 9.453], [6.0, 7.257, 12.582], [0.778, 2.725, 10.174], [10.016, 8.405, 7.826], [2.273, 7.023, 7.055], [2.165, 5.665, 6.157], [5.914, 6.295, 11.31], [5.89, 4.426, 8.522], [10.462, 2.546, 6.234], [2.137, 4.033, 8.227], [7.879, 7.685, 6.012], [1.026, 5.413, 12.36], [8.198, 4.75, 6.321], [9.816, 9.944, 7.325], [5.176, 10.099, 6.683], [4.969, 8.501, 6.905], [7.59, 0.715, 6.217], [3.786, 2.201, 11.797], [7.078, 6.238, 10.108], [8.616, 7.689, 7.45], [3.342, 3.125, 10.514], [9.804, 7.742, 12.866], [10.379, 9.578, 10.595], [2.608, 6.528, 8.58], [7.537, 3.634, 10.228], [9.007, 10.452, 6.0], [10.362, 6.51, 11.988], [0.276, 8.194, 14.014], [5.747, 9.943, 9.553], [3.351, 0.653, 11.558], [3.49, 7.952, 6.461], [2.654, 6.109, 14.834], [9.4, 9.022, 11.805], [9.883, 0.572, 10.043], [3.415, 7.523, 15.131], [8.546, 9.016, 5.248], [7.857, 2.863, 12.634], [6.987, 0.029, 8.6], [0.841, 7.789, 7.105], [8.214, 6.169, 5.478], [1.482, 3.083, 5.874], [4.517, 6.441, 10.466], [2.212, 1.779, 14.436], [6.249, 7.796, 6.167], [5.566, 3.624, 7.123], [2.01, 3.801, 9.872], [6.084, 4.834, 12.04], [1.855, 0.575, 9.075], [2.477, 4.132, 6.642], [10.492, 2.224, 7.817], [1.602, 5.019, 10.866], [3.599, 4.861, 15.058], [3.074, 8.649, 10.148], [2.169, 6.145, 13.248], [5.664, 2.043, 7.435], [4.088, 3.887, 6.494], [4.992, 8.235, 8.494], [2.78, 10.29, 10.261], [6.736, 4.058, 6.074], [8.362, 7.502, 13.538], [9.41, 3.754, 5.891], [3.82, 0.514, 21.738], [9.49, 0.69, 19.54], [2.407, 5.771, 22.223], [6.003, 2.181, 16.546], [8.271, 0.9, 17.872], [9.028, 2.272, 23.702], [9.03, 9.268, 23.704], [2.241, 4.048, 19.156], [1.292, 0.521, 21.937], [6.543, 4.022, 21.938], [0.97, 9.272, 23.749], [7.034, 5.82, 18.331], [10.324, 0.52, 23.33], [6.066, 7.654, 18.459], [1.289, 5.924, 15.793], [2.408, 9.27, 22.223], [5.756, 4.177, 18.349], [9.029, 5.772, 23.705], [0.128, 2.389, 19.747], [9.515, 4.073, 19.684], [7.999, 2.249, 20.128], [0.184, 5.749, 19.801], [8.718, 6.963, 17.97], [0.87, 9.412, 16.166], [1.645, 5.613, 18.12], [6.839, 2.358, 18.421], [9.071, 7.515, 21.745], [3.778, 9.268, 23.696], [9.072, 0.516, 21.746], [0.969, 2.272, 23.75], [1.467, 9.622, 18.062], [0.212, 9.457, 19.72], [10.389, 4.134, 15.422], [6.544, 0.523, 21.937], [3.818, 4.018, 21.74], [1.29, 4.021, 21.935], [5.071, 7.521, 23.324], [8.25, 4.0, 18.14], [7.66, 9.272, 22.23], [2.406, 2.272, 22.222], [3.326, 8.97, 17.691], [6.217, 2.271, 23.751], [7.963, 5.772, 20.137], [5.893, 0.536, 18.667], [7.974, 0.216, 14.073], [5.071, 0.52, 23.323], [10.324, 4.02, 23.329], [1.726, 2.5, 18.025], [3.536, 2.763, 17.139], [1.293, 7.52, 21.936], [6.545, 7.522, 21.939], [4.844, 4.12, 16.449], [5.071, 4.02, 23.324], [6.218, 5.77, 23.752], [0.325, 4.147, 17.452], [7.098, 9.465, 17.957], [6.048, 6.086, 16.366], [7.658, 2.272, 22.229], [3.776, 2.269, 23.693], [3.778, 5.772, 23.694], [0.971, 5.77, 23.749], [10.324, 7.52, 23.329], [6.071, 3.993, 14.755], [9.659, 7.577, 19.637], [3.82, 7.516, 21.738], [3.538, 5.98, 17.584], [2.615, 0.77, 18.595], [9.069, 4.019, 21.746], [7.659, 5.772, 22.231], [6.218, 9.273, 23.751], [4.582, 7.643, 16.946], [8.155, 9.254, 19.791], [9.98, 7.529, 16.133], [8.559, 9.168, 16.544], [5.681, 9.34, 16.43], [8.995, 5.561, 15.319], [7.21, 9.201, 12.829], [0.367, 4.208, 13.248], [7.13, 2.146, 14.652], [9.719, 0.399, 15.816], [0.779, 7.551, 18.14], [9.189, 2.565, 15.202], [0.254, 0.843, 17.767], [6.974, 5.851, 14.39], [3.019, 2.59, 13.185], [0.924, 0.935, 13.831], [6.308, 9.433, 10.899], [2.163, 9.346, 14.214], [3.266, 0.705, 15.048], [10.052, 2.185, 12.474], [4.305, 0.589, 17.114]]}, "structure_after_r2SCAN": {"cell_angstrom": [10.5, 10.5, 29.0], "elements": "O O O Si O O Si O O Si Si Si O O Si Si O Si O Si O Si Si Si O O Si O Si O O O Si Si O O Si O O Si O O Si O O O O O O O O O O Si O Si Si O O Si O O O O O O O O Si O O O O Hf Hf O O O O O O O O Hf Hf O O Hf O O O Hf O O O O Hf Hf O O O O Hf O Hf O O O Hf O Hf Hf O O O O O Hf Hf Hf O O O Hf Hf O O Hf O Hf O O O Hf O Hf O O O O Hf O Hf O Gd O O O Gd O Gd Gd O O O Gd O O O Ca O Ca Gd", "tags": "0110111100111100010000100000110111010111101111010000110011100111100010102121122122212112121111111122221112222122121112211221221112222211211222111111111111111111111", "positions_angstrom": [[9.99, 1.163, 5.445], [4.446, 0.216, 9.463], [1.743, 2.714, 15.422], [6.334, 0.602, 7.235], [10.334, 8.501, 9.388], [5.588, 2.299, 11.649], [6.736, 3.481, 11.572], [1.346, 9.933, 11.157], [8.33, 4.993, 7.938], [7.31, 4.896, 9.202], [0.536, 1.503, 9.155], [3.759, 7.497, 9.385], [6.354, 7.264, 12.471], [0.836, 2.746, 10.18], [10.016, 8.405, 7.826], [2.273, 7.023, 7.055], [2.165, 5.665, 6.157], [5.939, 6.369, 11.22], [5.89, 4.426, 8.522], [10.462, 2.546, 6.234], [2.137, 4.033, 8.227], [7.879, 7.685, 6.012], [1.079, 5.527, 12.19], [8.198, 4.75, 6.321], [9.816, 9.944, 7.325], [5.176, 10.099, 6.683], [4.969, 8.501, 6.905], [7.59, 0.715, 6.217], [3.921, 2.277, 11.678], [7.103, 6.264, 10.037], [8.616, 7.689, 7.45], [3.425, 3.193, 10.42], [9.864, 7.906, 12.71], [10.387, 9.635, 10.547], [2.608, 6.528, 8.58], [7.587, 3.616, 10.166], [9.007, 10.452, 6.0], [10.24, 6.484, 11.973], [0.572, 8.364, 13.618], [5.929, 10.324, 9.884], [3.37, 0.735, 11.542], [3.49, 7.952, 6.461], [2.962, 6.29, 14.434], [9.364, 9.064, 11.668], [9.911, 0.612, 9.962], [3.736, 7.722, 14.642], [8.546, 9.016, 5.248], [7.937, 3.383, 12.633], [6.987, 0.029, 8.6], [0.841, 7.789, 7.105], [8.214, 6.169, 5.478], [1.482, 3.083, 5.874], [4.513, 6.649, 10.515], [2.485, 1.89, 14.203], [6.249, 7.796, 6.167], [5.566, 3.624, 7.123], [2.046, 3.835, 9.844], [5.892, 4.846, 11.805], [1.933, 0.663, 9.022], [2.477, 4.132, 6.642], [10.492, 2.224, 7.817], [1.587, 5.123, 10.693], [3.9, 5.041, 14.654], [3.019, 8.748, 10.026], [2.29, 6.323, 12.921], [5.664, 2.043, 7.435], [4.088, 3.887, 6.494], [4.992, 8.235, 8.494], [2.804, 10.371, 10.223], [6.736, 4.058, 6.074], [8.6, 7.797, 13.739], [9.41, 3.754, 5.891], [4.45, 0.767, 21.225], [9.974, 0.892, 19.07], [3.038, 6.024, 21.71], [6.322, 2.399, 16.348], [8.702, 1.206, 17.413], [9.658, 2.525, 23.189], [9.66, 9.521, 23.191], [2.766, 4.272, 18.659], [1.922, 0.774, 21.424], [7.174, 4.275, 21.425], [1.6, 9.525, 23.236], [7.453, 6.049, 17.872], [10.954, 0.773, 22.817], [6.489, 7.944, 17.874], [1.666, 6.061, 15.487], [3.038, 9.524, 21.71], [6.158, 4.45, 18.011], [9.659, 6.025, 23.192], [0.618, 2.615, 19.271], [9.993, 4.296, 19.133], [8.555, 2.502, 19.649], [0.684, 5.959, 19.316], [9.114, 7.256, 17.534], [1.344, 9.58, 15.754], [2.097, 5.814, 17.681], [7.243, 2.593, 18.086], [9.702, 7.768, 21.232], [4.408, 9.521, 23.183], [9.702, 0.769, 21.234], [1.6, 2.525, 23.238], [1.962, 9.763, 17.624], [0.705, 9.645, 19.273], [10.753, 4.284, 15.156], [7.174, 0.776, 21.424], [4.449, 4.271, 21.227], [1.921, 4.274, 21.422], [5.702, 7.774, 22.812], [8.608, 4.23, 17.649], [8.29, 9.525, 21.717], [3.036, 2.525, 21.709], [3.864, 9.155, 17.244], [6.848, 2.524, 23.238], [8.501, 6.012, 19.624], [6.378, 0.638, 18.216], [8.428, 0.577, 13.552], [5.701, 0.773, 22.81], [10.954, 4.273, 22.816], [2.13, 2.652, 17.67], [3.89, 2.927, 16.682], [1.923, 7.773, 21.424], [7.175, 7.775, 21.426], [5.107, 4.382, 16.153], [5.702, 4.273, 22.811], [6.848, 6.023, 23.239], [0.696, 4.342, 17.181], [7.572, 9.677, 17.503], [6.505, 6.274, 15.9], [8.288, 2.525, 21.716], [4.407, 2.522, 23.18], [4.409, 6.025, 23.181], [1.602, 6.023, 23.236], [10.954, 7.773, 22.816], [6.233, 4.053, 14.518], [10.175, 7.78, 19.164], [4.451, 7.769, 21.225], [4.015, 6.203, 17.053], [3.058, 0.948, 18.203], [9.699, 4.272, 21.234], [8.289, 6.024, 21.718], [6.848, 9.526, 23.238], [5.044, 7.859, 16.355], [8.664, 9.524, 19.253], [10.334, 7.741, 15.712], [8.953, 9.471, 16.039], [6.193, 9.525, 15.574], [9.42, 5.679, 15.006], [7.068, 9.373, 13.504], [0.635, 4.243, 13.086], [7.442, 2.276, 14.546], [10.235, 0.65, 15.434], [1.258, 7.752, 17.699], [9.517, 2.784, 14.874], [0.721, 0.967, 17.4], [7.459, 5.716, 13.967], [3.259, 2.8, 13.052], [1.188, 1.101, 13.57], [6.426, 9.93, 11.298], [2.441, 9.513, 13.633], [3.576, 0.789, 14.683], [9.985, 2.164, 12.429], [4.718, 0.772, 16.706]]}, "run_times": ["melt and quench of 2 cells with the learned potential PET-MAD, 64 runs (163 atoms): 2,271 to 5,568 s each on 4 vCPUs (AMD EPYC, Intel Xeon).", "r²SCAN relaxation in VASP, 127 runs (163 atoms): 936 to 10,244 s each on 16 vCPUs (AMD EPYC, Intel Xeon).", "HSE06 single point in VASP, 4 runs (163 atoms): 1,462 to 2,427 s each on 16 vCPUs (AMD EPYC, Intel Xeon)."]}